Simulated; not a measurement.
{"capacitor": "A film of polar (Pca2₁) HfO₂ (111), 6 cation planes thick, at the polar bulk's lattice, between Cu(111) electrodes", "model": "It's a periodic stack at 0 K, which starts as one domain with abrupt, coherent interfaces, though the search may move their outermost anions. One slab of the electrode joins the film's top to the next image's bottom, which shorts the capacitor. The cell's area is 44.9 Å², each plane has 4 of the film's cations, and the electrodes are strained onto it. Unless a change is named, the film starts stoichiometric, with each face ending in a whole plane of O, one for each outermost cation. Its polar axis is at about 55° to its normal. Polarisation is counted from the cubic fluorite's, with every O kept between its two planes of cations.", "method": "Plane-wave PAW DFT in VASP 6.6.1 at 520 eV, with 4 irreducible k-points, Gaussian smearing of 0.15 eV and no spin. For each face the learned potential PET-MAD proposed structures, from a basin-hopping search of the registry and the outermost atoms' places, at one orientation of the electrode. Where it found several low ones, they were ranked by three DFT steps each, in a film of 4 cation planes whose middle was held as in the bulk. The whole stack's atoms and its third cell vector were then relaxed in r²SCAN+rVV10, with PET-MAD proposing the steps. Every other method is a single point on that structure. A barrier is the distance from the Fermi level to the film's band edge, extrapolated to its outermost cations along the straight line of the electrostatic potential at its middle's atoms, whose slope is the field. In a polar (001) fluorite that line is fitted with a tail from each face, which falls to 31% a plane, so its field is the one that the middle would have without the faces' distortions. r²SCAN+rVV10's edges are those of a crystal that repeats the film's middle, on a Γ-centred mesh and without spin–orbit coupling. Each other method's edges are those, moved by its difference from r²SCAN+rVV10 in the bulk. r²SCAN+rVV10, PBEsol, LDA and RPBE, whose gaps are too small, are each self-consistent in the whole stack. The values with HSE06's edges keep r²SCAN+rVV10's potential and Fermi level in the stack. The polarisation is the Berry phase of the crystal that repeats the middle, and the displacement field adds the electrons' response to the film's field, by PBEsol's optical permittivity. A layer's offset is null where it lacks a fifth or more of the bulk's anions. A contact is a pair within 1.2 times the sum of its covalent radii, and isn't a bond where anions lie between two metals.", "known_errors": "These ideal interfaces miss our marks against measured ones, which are rough, oxidised and full of defects. Our 52 barriers with HSE06's edges are a mean of 0.6 eV (28%) off, counting three that we couldn't calculate as wholly wrong, and their changes between electrodes 0.47 eV (94%), with 71% of signs right. In GaN the Fermi level always came out too near the valence band, by up to 1.2 eV. In our own tests, HSE06 in the whole stack differed from its edges alone by a mean of 0.15 eV, and by up to 0.7 (25%). An electrode twice as thick moved two stacks' barriers by up to 0.07 eV (3%), and Quantum ESPRESSO matched VASP's PBEsol barriers to a mean of 0.01 eV (under 1%). The barriers' changes on switching also miss our mark. Eight are a mean of 0.7 eV (130%) from measured ones, which is worse than guessing no change. SrRuO₃'s screening length on BaTiO₃ is 2.1 and 3.4 times two measured ones. An electrode twice as thick moved two stacks' changes by 0.05 eV (14 and 10%). Faces of nearly the same energy can have very different barriers, and the search can miss a lower one. Between HfO₂, Hf₀.₅Zr₀.₅O₂ and ZrO₂ on one electrode, beyond the usual shift between those films, 30% of the barriers differed by over 0.25 eV (14% of their mean), and the worst by 2.5 eV, which can reverse the change on switching. So such a difference may come from the face that was found, and not from the film or electrode.", "numerical_checks": "The relaxation took 4 DFT points, and left a largest force of 0.021 eV/Å. A single point with spin ended with no moment over 0.05 µB. A finer k-mesh moves PBEsol's barriers by up to 0.007 eV (0.2% of its gap), and the voltage across the film from -0.155 to -0.166 V (by 7%).", "doubts": ["The electrode is strained by up to 6.2%.", "Some of these results are doubtful; see the notes after them."], "the_film's_bulk": {"lattice": "stress-free", "atoms_in_its_cell": 12, "that_cell's_r²SCAN+rVV10_edges_A": [5.221, 5.012, 5.035], "angles_deg": [90.0, 90.0, 90.0], "gaps_eV": {"r²SCAN+rVV10": 4.95, "PBEsol": 4.36, "LDA": 4.28, "RPBE": 4.54, "TASK": 5.82, "HSE06": 6.12}, "the_polar_phase's_r²SCAN+rVV10_polarisation_across_the_film_uC_per_cm2": 32.0, "its_PBEsol_optical_permittivity": 5.09}, "the_electrodes": {"crystal": "fcc Cu", "face": "Cu(111)", "r²SCAN+rVV10_bulk_a_b_c_A": [3.569, 3.569, 3.569], "principal_strains_to_fit_the_film_percent": [-3.7, -6.2], "atomic_planes": 5, "atoms_in_its_first_plane": {"Cu": 9}}, "on_switching": {"about": "The downward state is the upward one inverted. Each polarity has its own lowest interfaces, so these include any change in their bonding or registry, which a real electrode may not follow. The effective screening length is ε₀ times the barrier's change over the displacement field's, and is negative where that bonding outweighs the imperfect screening.", "either_electrode": {"electron_barrier_with_the_polarisation_pointing_away_less_towards_it_eV": {"r²SCAN+rVV10": 0.15, "PBEsol": 0.16, "LDA": 0.16, "RPBE": 0.15, "the_methods_agree_in_sign": "yes", "PBEsol_on_a_finer_k-mesh": 0.17}, "r²SCAN+rVV10_effective_screening_length_A": 0.023}}, "polarised_upwards": {"outcome": "It stays polar, with 94% of the bulk's polarisation across its middle.", "between_the_outermost_cation_planes_A": 14.69, "barriers_at_the_bottom_and_top_eV": {"HSE06's edges on r²SCAN+rVV10's line-up": {"for_electrons": [2.3, 2.14], "for_holes": [3.81, 3.96]}, "r²SCAN+rVV10": {"for_electrons": [1.87, 1.72], "for_holes": [3.06, 3.22]}, "PBEsol": {"for_electrons": [1.64, 1.48], "for_holes": [2.72, 2.87]}, "LDA": {"for_electrons": [1.55, 1.39], "for_holes": [2.72, 2.88]}, "RPBE": {"for_electrons": [1.74, 1.59], "for_holes": [2.79, 2.94]}, "PBEsol_on_a_finer_k-mesh": {"for_electrons": [1.65, 1.48], "for_holes": [2.71, 2.88]}}, "upward_field_in_the_film_MV_per_cm": {"r²SCAN+rVV10": -1.0, "PBEsol": -1.1, "LDA": -1.1, "RPBE": -1.0}, "r²SCAN+rVV10_in_the_middle": {"upward_polarisation_of_its_structure_at_no_field_uC_per_cm2": 30.1, "upward_displacement_field_uC_per_cm2": 29.6, "strain_across_the_film_percent": 0.1}, "r²SCAN+rVV10_cation_planes_from_the_bottom": {"height_A": [0.0, 2.94, 5.88, 8.82, 11.75, 14.69], "cations'_offset_above_their_layer's_anions_A": [0.14, 0.16, 0.16, 0.16, 0.16, 0.19], "that_offset_in_the_bulk_A": [0.17, 0.17, 0.17, 0.17, 0.17, 0.17], "states_at_the_Fermi_level_per_eV_and_cation": [0.044, 0.0023, 0.00013, 0.00024, 0.0041, 0.086], "cations'_mean_Bader_charge_e": [2.61, 2.67, 2.67, 2.67, 2.67, 2.56]}, "r²SCAN+rVV10_interfaces": {"bottom": {"outermost_cations_to_the_electrode's_first_plane_A": 3.05, "that_plane's_buckling_A": 1.15, "outermost_non-metals'_heights_beyond_those_cations_A": {"O": [0.62, 0.72, 0.92, 1.17]}, "contacts_from_the_film_to_the_electrode": [{"pair": "O–Cu", "per_nm2": 11.1, "shortest_and_mean_A": [2.01, 2.07]}, {"pair": "Hf–Cu", "per_nm2": 26.7, "shortest_and_mean_A": [2.99, 3.32]}], "Bader_charge_of_the_electrode's_nearer_half_e_per_nm2": 1.28, "outermost_non-metals'_mean_Bader_charges_e": {"O": -1.29}, "search": "PET-MAD relaxed 192 structures, and DFT tried 4. In J/m² over the chosen one they had 0.66, 0.00, 0.16, 0.24 in r²SCAN+rVV10, roughly, and -0.00, 0.00, 0.05, 0.06 on PET-MAD."}, "top": {"outermost_cations_to_the_electrode's_first_plane_A": 2.91, "that_plane's_buckling_A": 1.22, "outermost_non-metals'_heights_beyond_those_cations_A": {"O": [-0.06, 0.58, 0.81, 0.82]}, "contacts_from_the_film_to_the_electrode": [{"pair": "O–Cu", "per_nm2": 6.7, "shortest_and_mean_A": [2.05, 2.08]}, {"pair": "Hf–Cu", "per_nm2": 31.2, "shortest_and_mean_A": [2.79, 3.24]}], "Bader_charge_of_the_electrode's_nearer_half_e_per_nm2": -0.64, "outermost_non-metals'_mean_Bader_charges_e": {"O": -1.31}, "search": "PET-MAD relaxed 192 structures, and DFT tried 4. In J/m² over the chosen one they had 0.57, 0.77, 0.44, 0.00 in r²SCAN+rVV10, roughly, and -0.02, -0.02, -0.01, 0.00 on PET-MAD."}}, "r²SCAN+rVV10_structure": {"formula": "O48Hf24Cu45", "cell_A": [[-3.471, 6.199, 0.0], [-7.237, 0.0, 0.0], [-1.37, -1.061, 29.512]], "only_these_atoms_are_printed": "those from 0.7 Å inside the outermost cations' planes to 3.7 Å outside", "atoms_x_y_z_A": "Cu -4.64 6.11 -3.63; Cu -9.49 6.14 -3.63; Cu -7.04 6.16 -3.61; Cu -5.88 4.01 -3.07; Cu -8.30 4.09 -3.02; Cu -3.50 4.02 -2.84; Cu -7.18 1.89 -2.64; Cu -4.79 1.82 -2.51; Cu -2.37 1.77 -2.49; O -7.78 4.66 -1.17; O -1.04 1.74 -0.92; O -3.26 4.37 -0.72; O -5.49 1.34 -0.62; O -5.41 5.43 -0.14; Hf -7.22 0.14 -0.13; Hf -3.77 0.12 -0.05; Hf -5.03 3.36 0.04; Hf -8.80 3.43 0.14; O -3.33 2.14 0.54; O -4.94 5.63 14.04; Hf -6.59 4.41 14.54; O -8.51 3.64 14.63; Hf -3.16 4.46 14.66; Hf -1.01 1.47 14.70; Hf -4.75 1.53 14.87; O -6.55 0.28 15.27; O -2.82 1.60 15.50; O -4.89 3.58 15.52; Cu -2.76 0.14 16.95; Cu -0.28 0.08 17.14; Cu -8.60 6.20 17.17; Cu -5.05 4.15 17.48; Cu -7.45 4.13 17.53; Cu -2.63 4.12 17.71; Cu -6.31 2.02 18.10; Cu -1.46 2.02 18.13; Cu -3.93 2.00 18.18"}}, "notes_on_the_results": {"doubts": ["In this stack, the bottom electrode's planes 1, 2 and 3, counted from the film, rearranged, with atoms up to 0.5 Å (rms) from its crystal's sites.", "In this stack, the top electrode's planes 1, 2 and 3, counted from the film, rearranged, with atoms up to 0.5 Å (rms) from its crystal's sites."]}, "run_times": ["r²SCAN+rVV10 relaxation of the film's bulk crystal in VASP (12 atoms): 676 s on 32 vCPUs (AMD EPYC).", "r²SCAN+rVV10, PBEsol, LDA, RPBE, TASK band edges of the film's bulk crystal in VASP (12 atoms): 71 s on 32 vCPUs (AMD EPYC).", "HSE06 band edges of the film's bulk crystal in VASP (12 atoms): 1,942 s on 32 vCPUs (AMD EPYC).", "r²SCAN+rVV10 Berry phases and PBEsol optical permittivity of the film's bulk crystal in VASP (12 atoms): 841 s on 32 vCPUs (AMD EPYC).", "r²SCAN+rVV10 relaxation of an electrode's bulk crystal in VASP (4 atoms): 247 s on 16 vCPUs (AMD EPYC).", "search for an interface's structure with the learned potential PET-MAD, 2 runs (81 atoms): 334 to 361 s each on 32 vCPUs (Intel Xeon).", "first relaxation of a capacitor with the learned potential PET-MAD, 8 runs (93 to 117 atoms): 18 to 42 s each on 8 vCPUs (AMD EPYC, Intel Xeon).", "r²SCAN+rVV10 relaxation of a capacitor in VASP, with steps from PET-MAD, 8 runs (93 to 117 atoms): 1,654 to 3,925 s each on 32 vCPUs (AMD EPYC, Intel Xeon).", "r²SCAN+rVV10 single point of a capacitor in VASP, with Bader charges by critic2 (117 atoms): 1,089 s on 32 vCPUs (AMD EPYC).", "PBEsol, LDA, RPBE single points of a capacitor in VASP (117 atoms): 1,099 s on 32 vCPUs (Intel Xeon).", "PBEsol single point of a capacitor in VASP (117 atoms): 1,062 s on 32 vCPUs (AMD EPYC).", "r²SCAN+rVV10 single point of a capacitor with spin in VASP (117 atoms): 3,072 s on 32 vCPUs (Intel Xeon).", "single points of a capacitor in VASP, with no result: 1,822 s on 32 vCPUs (Intel Xeon).", "r²SCAN+rVV10 band edges and Berry phase of a crystal that repeats the film's middle in VASP (12 atoms): 120 s on 32 vCPUs (AMD EPYC)."]}